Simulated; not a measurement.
{"formula": "Mn2C", "space_group": "Pbcn", "property": "orbital make-up of the electronic states", "method": {"name": "r²SCAN, with Löwdin's projections of the states", "program": "our DFT code", "known_error": "In our tests on 61 crystals, our DFT code and VASP agreed within 0.05 eV on a centre and 1 point on a share nine times in ten, but another choice of orbitals often changes a share by 10 to 60% of itself, and typically moves a centre by 0.1 eV, or by 0.3 for an early metal's d and 0.7 for a metal's p."}, "notes": ["Our DFT code projects the states on free atoms' orbitals, made orthogonal by Löwdin's method, and our own script averages over energy, so counts and shares are approximate.", "A shell's centre is the mean energy of the middle 80% of its filled states, over all its element's atoms, and its marks are the means around their 10% and 90% points. Its count includes its share of the bonds, so a formally empty shell has one too.", "Energies are from the Fermi level, and states are counted down to −12 eV, or −17 for C 2p. A shell may have gaps between its marks, so its centre is a mean and needn't be a level. Weight in a distant band can pull a mark far out, and the centre too.", "Densities of states are of both spins, and are converged to about 5%, except beside narrow peaks and in dips. Those at the Fermi level are averaged over about 0.1 eV, so beside a steep edge they take in its tail.", "The rest of the states lies in shells that aren't named, such as most elements' outer s, or in no orbital, as between the atoms. Most metals' empty p shells aren't projected on, so their neighbours' counts and shares take in part of that weight.", "The remaining notes are on the crystal's structure and ground state.", "r²SCAN can give a metal moments that are too large, or that the real one lacks, and can choose the wrong order."], "caution": "The crystal's structure or ground state is in some doubt; see the notes after the results.", "values": {"filled_shells": {"Mn 3d": {"electrons_per_atom": 5.6, "centre_eV": -2.53, "lower_mark_eV": -5.3, "upper_mark_eV": -0.8}, "C 2p": {"electrons_per_atom": 3.5, "centre_eV": -5.07, "lower_mark_eV": -6.6, "upper_mark_eV": -3.0}}, "states_at_the_fermi_level_per_eV_per_atom": 0.52, "mean_states_per_eV_per_atom_in_ranges_from_the_fermi_level": {"−1.5 to 0 eV": 0.88, "−0.3 to 0 eV": 0.51, "0 to 0.3 eV": 0.51, "0 to 1.5 eV": 0.48}, "shares_at_the_fermi_level_percent": {"Mn 3d": 81, "C 2p": 9, "the rest": 11}, "states_at_the_fermi_level_per_eV_per_atom_of_its_element": {"Mn 3d": 0.63, "C 2p": 0.13}}, "structure": {"cell": {"a": 4.498, "b": 5.619, "c": 4.98}, "sites": [["Mn", "8d", 0.2608, 0.121, 0.0841], ["C", "4c", 0, 0.3633, 0.25]], "relaxed_in": "r²SCAN", "starting_structure": "a calculated one from the Open Quantum Materials Database"}, "ground_state": {"method": "r²SCAN", "program": "our DFT code", "energy_above_hull_meV_per_atom": 25, "magnetic_order": "ferromagnetic"}, "notes_on_the_results": {"notes": ["Within 1.5 eV of the Fermi level the density of states, per eV and atom and averaged over about 0.1 eV, is highest (1.81) at −1.40 eV. It stays above half of that from −1.88 to −1.02 eV. Within 1.5 eV of the Fermi level it is lowest (0.30) at +0.80 eV.", "The remaining notes are on the crystal's structure and ground state.", "The crystal lies 25 meV per atom above another structure of this formula, one built by analogy with a form of Fe₂C, in space group Pnnm."]}, "run_times": {"this_property": ["Our DFT code, r²SCAN single point with density of states (12 atoms, 392 k-points, 2,340-point k-mesh for the density of states, spin-polarised): 53 s on 16 vCPUs (AMD EPYC)."]}}